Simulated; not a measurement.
{"formula": "V2O5", "space_group": "Pmmn", "property": "point defect", "of": {"defect": "Mo on V's site"}, "method": {"name": "r²SCAN+rVV10 supercell at one k-point, searched from several starting structures in PBEsol, relaxed in VASP, given its energies by single points in our DFT code, corrected for its size, and set against HSE06's band edges, with VASP's changes of energy in a larger supercell of 224 atoms", "program": "VASP 6.6.1 for the supercells' structures, with our DFT code for their energies, our DFT code for the band edges and the permittivity, and pydefect 0.10.1 for the correction", "known_error": "Twenty donors' levels were 0.15 eV from measured ones on average, but the seven deeper than 0.1 eV were 0.4 off and the worst 1.4; formation energies were 0.5 eV off for Schottky and Frenkel pairs, nearly all in halides, and a like calculation of neutral oxygen vacancies was 0.8 eV off; those tests had no larger supercell. All those tests but the oxygen vacancies' had VASP's energies for the supercells, and not our DFT code's. The cells weren't relaxed again in our DFT code, which would usually change the energies only slightly. A capture's relaxation and emission peak are more sensitive to that."}, "notes": ["Charges from +1 to −1 were calculated, in a supercell of 112 atoms whose images lie 11.0 Å apart. There, at one mean-value k-point, away from Γ, VASP relaxed twelve defect structures with PBEsol, and then, with r²SCAN+rVV10, the best at each charge that the defect held. A relaxation stops, often at its first step in the second functional, once it is predicted to gain under 4 meV more in the first or 8 meV in the second, and that gain is counted. One that runs out of steps may have up to 50 meV left. The size correction (after Kumagai and Oba) uses a static permittivity of 5 to 27 by axis.", "Only the nearest neighbours are listed, so longer bonds may be left out. In such a compound of V, HSE06's gap may be too wide as well as too narrow, and the levels' depths err with it. The edges' error also passes into the formation energies of charged states, and of those with a shallow or localised carrier.", "The remaining notes are on the crystal's structure and ground state.", "A real form can lie above another if it is made at high pressure or temperature. DFT can also misrank two forms, as r²SCAN puts rutile above anatase, and hcp Co above bcc.", "In our tests on thirteen oxides of pentavalent V, the gap in r²SCAN was from 13% narrower than the measured one to 30% wider, and more often wider."], "caution": "Some of these results are doubtful; see the notes after them.", "values": {"host_band_gap_eV": 3.26, "stable_charges": [1, 0], "further_charges_may_be_stable": true, "transition_levels": [{"charges": "+1/0", "above_valence_band_eV": 2.76, "below_conduction_band_eV": 0.51, "kind": "electron localised at the defect"}], "formation_energy_with_fermi_level_at_valence_band_top_eV": {"+1": -2.3, "0": 0.46}, "formation_energy_with_fermi_level_in_mid_gap_eV": -0.67, "growth_for_these_energies": {"favours_the_defect": "most", "chemical_potentials_from_elements_at_0_K_eV": {"Mo": -5.07, "V": -5.98}, "in_equilibrium_with": ["solid V₃O₇ from the Materials Project", "solid MoO₃ from the Materials Project"]}, "unpaired_electrons": {"+1": 0, "0": 1}, "capture_of_a_carrier": {"charge_before": 0, "captures": "hole", "zero_phonon_line_eV": 2.76, "relaxation_energy_eV": 0.49, "mean_phonon_energy_meV": 89, "huang_rhys_factor": 5.5, "classical_barrier_to_nonradiative_capture_eV": 2.64, "emission_peak_if_radiative_eV": 2.27, "emission_width_at_300_K_eV": 0.51}}, "structure": {"origin_choice": 2, "cell": {"a": 3.535, "b": 11.564, "c": 4.222}, "sites": [["V", "4e", 0.25, 0.1018, 0.1118], ["O", "2a", 0.25, 0.25, 1.0064], ["O", "4e", 0.25, 0.1032, 0.4852], ["O", "4e", 0.25, 0.5687, 0.9962]], "relaxed_in": "r²SCAN+rVV10", "starting_structure": "a calculated one from the Materials Project"}, "ground_state": {"method": "r²SCAN+rVV10", "program": "our DFT code", "energy_above_hull_meV_per_atom": 13, "magnetic_order": "none"}, "notes_on_the_results": {"notes": ["Aligned by the mean electrostatic potential, HSE06's valence-band top lies 0.66 eV below r²SCAN+rVV10's, and its conduction-band bottom 0.59 eV above r²SCAN+rVV10's, whose gap is 2.01 eV with the supercell's settings. Unless it is said below, a deep level stays put while those edges move, so its depth changes by that edge's shift.", "The formation energies and levels are from single points in our DFT code with r²SCAN+rVV10, at the same k-point, on the structures that VASP relaxed: the perfect cell's and the defect's at charges of +1 and 0, and also as the trapped electron distorts it. The elements' energies are our DFT code's too, as the chemical potentials are. The structures, the spins, the orbitals that decide which states count, the changes in the larger supercell and the relaxation that follows a capture are VASP's. So are r²SCAN's own gap and band edges above, and the energy by which the perfect crystal traps a carrier, which therefore compares only roughly with the energies here.", "With r²SCAN+rVV10, VASP also relaxed the states that are stable or nearly so in a larger supercell, of 224 atoms whose images lie 14.3 Å apart, and corrected them likewise. That changed their energies by −0.02 eV at +1 and +0.01 eV at 0 with the electron trapped. The results include those changes, while the structures, the relaxation that follows a capture and any other state's energy are the first cell's. Counting from the valence-band top, the first cell alone gave (+1/0) at 2.72 eV.", "At the level (+1/0) the electron is localised on a single V (one with 6 O neighbours). Its energy is taken from the orbital that it fills, in the distorted cell with that orbital empty, since r²SCAN would spread it out, and moves with the conduction-band bottom from r²SCAN to HSE06. It isn't known whether the defect can turn negative, since no starting structure put a second electron into the first one's distortion.", "At a charge of +1, it has 4 O at 1.67 to 1.89 Å, where V had 4 O at 1.58 to 1.87 Å. At a charge of 0 the defect has the localised electron. 65% of its orbital is on one V, with 11% on one Mo nearby. The V's 6 bonds to O, of 1.59 to 2.64 Å, lengthen by between 0.01 and 0.10 Å.", "At a charge of 0 the defect can capture a hole from the valence-band top, which frees 2.76 eV. The atoms then move, by 1.6 amu^½ Å in mass-weighted distance, and give 0.49 eV to phonons, so the emission peaks at 2.27 eV. Of that relaxation, 0.21 eV is the correction for the cell's size, mostly for the ions' polarisation beyond it. The motion and its forces are only those within the cell. By the forces that set off that motion, the phonons' mean energy is 89 meV, and so the Huang–Rhys factor is 5.5. That makes the band 0.49 eV wide at half its height in the cold, and 0.51 eV at 300 K. The two states' parabolas cross 2.6 eV up, which is the classical barrier to capture without light. Any error in HSE06's gap passes into these energies. Stiff modes rule the phonons' mean energy, so the Huang–Rhys factor is a lower bound. This isn't the light of a transition within Mo's own d or f shells, which wasn't calculated. The hole is taken from its band's edge, though by this method it first traps itself in this crystal, by 0.38 eV, which would lower the zero-phonon line by as much. In our tests in GaN, this method's emission peaks were 0.15 to 0.9 eV too low.", "Where Mo has a partly filled d or f shell, its levels are less sure, since r²SCAN misplaces such a shell. At a charge of −1 the extra electrons spread widely from each of the search's usual starting structures that settled in PBEsol, whose conduction band lies too low. So four distorted starting structures were relaxed again at a k-point where that band lies 0.09 eV higher. None gave a settled structure with those electrons localised in the gap. A DX centre isn't ruled out.", "O₂ is taken as no richer than at 1000 K and 1 bar, and all else is at 0 K. With the Fermi level less than 2.30 eV above the valence-band top its energy is below zero, so it would form until it had pushed the Fermi level back.", "The remaining notes are on the crystal's structure and ground state.", "The crystal's relaxation moved far from the starting structure.", "The crystal lies 13 meV per atom above another structure of this formula, one from our own calculations in space group P4/n."]}, "run_times": {"this_property": ["Our DFT code, r²SCAN single point, 2 runs (14 atoms): 8 s (48 k-points) and 14 s (224 k-points) on 4 vCPUs (AMD EPYC).", "Our DFT code, r²SCAN single point with band energies (14 atoms, 48 k-points, bands at 97 k-points): 6 s on 16 vCPUs (AMD EPYC).", "Our DFT code, r²SCAN single point with band energies, 3 runs (14 atoms): from 8 s (48 k-points, bands at 8 k-points) to 13 s (120 k-points, bands at 4 k-points) on 4 vCPUs (AMD EPYC), summing to 31 s.", "Our DFT code, HSE06 single point with band energies (14 atoms, 64 k-points, bands at 3 k-points): 50 s on 16 vCPUs (AMD EPYC).", "Our DFT code, r²SCAN DFPT Γ-point phonons, permittivity and Born charges with their ground state (14 atoms, 100 k-points, further k-points of its own for the field's response): 26 s on 16 vCPUs (AMD EPYC).", "pydefect, finite-size charge corrections, 20 runs: 3 to 8 s each on 4 vCPUs, summing to 72 s.", "Our DFT code, r²SCAN+rVV10 single point, 4 runs (112 atoms, 1 k-point): from 64 s (charged cell) to 2.0 min (spin-polarised) on 4 vCPUs (Intel Xeon), summing to 6.4 min.", "Our DFT code, r²SCAN+rVV10 single point with band energies, 2 runs (14 atoms, 120 k-points): 16 s (bands at 4 k-points) and 17 s (bands at 18 k-points) on 4 vCPUs (Intel Xeon).", "Its runs, timed or not, include those on the perfect crystal, and any on an element, but not those behind its hull of competing phases."]}}